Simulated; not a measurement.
{"formula": "CaMg(CO3)2", "space_group": "R-3", "property": "point defect", "of": {"defect": "Mg vacancy"}, "method": {"name": "HSE06 supercell at one k-point, with the atoms held where r²SCAN left them after a search in PBEsol, and corrected for its size", "program": "VASP 6.6.1, with our DFT code for the band gap and the permittivities, and pydefect 0.10.1 for the correction", "known_error": "This sort of defect wasn't checked systematically, but donors' levels deeper than 0.1 eV were 0.3 eV from measured ones on average, and anion vacancies' 0.5 eV; it binds localised holes less deeply than our study in r²SCAN, by up to 2 eV in the widest gaps."}, "notes": ["Charges from +2 to −2 were calculated, in a supercell of 80 atoms whose images lie 9.6 Å apart. There, at one mean-value k-point, away from Γ, VASP relaxed 30 defect structures with PBEsol, and then, with r²SCAN, the best at each charge that the defect held. A relaxation stops, often at its first step in the second functional, once it is predicted to gain under 4 meV more in the first or 8 meV in the second, and that gain is counted. One that runs out of steps may have up to 50 meV left. The size correction (after Kumagai and Oba) uses a static permittivity of 6.4 to 8.0 by axis.", "The remaining notes are on the crystal's structure and ground state.", "The gap in r²SCAN is typically 20 to 30% too narrow, by our tests."], "caution": "Some of these results are doubtful; see the notes after them.", "values": {"stable_charges": null, "transition_levels": null}, "structure": {"cell": {"a": 4.81, "c": 15.937}, "sites": [["Ca", "3a", 0, 0, 0], ["Mg", "3b", 0, 0, 0.5], ["C", "6c", 0, 0, 0.2427], ["O", "18f", 0.0342, 0.2826, 0.2437]], "relaxed_in": "r²SCAN", "starting_structure": "a measured one from the Crystallography Open Database"}, "ground_state": {"method": "r²SCAN", "program": "our DFT code", "energy_above_hull_meV_per_atom": 0, "magnetic_order": "none"}, "notes_on_the_results": {"notes": ["VASP then ran HSE06 on four of the defect's structures and on the perfect cell, with the atoms held. Those are the states that were stable in r²SCAN or might become so, and the hybrid hasn't tested any other charge. The valence-band top is the perfect cell's highest level, moved by r²SCAN's step from its k-point to the true top, and the gap of 7.2 eV is HSE06's by our DFT code.", "Its levels in HSE06 aren't settled, since not every run finished soundly.", "Counting from the valence-band top, the study from r²SCAN's energies, in the same gap, has (+1/−1) unsettled at 0.84 eV; (−1/−2) at 2.63 eV. That study's energy at a charge of −1 isn't plain r²SCAN's, whose self-interaction tends to spread a carrier. The trapped hole's energy is taken from its orbital, as calculated in the same structure without that carrier. Not all of that study's levels are settled.", "These further numbers aren't settled. By HSE06's own states, at −1 and −2, (−1/−2) lies 1.47 eV above the valence-band top."]}, "run_times": {"this_property": ["Our DFT code, r²SCAN single point (10 atoms, 98 k-points): 5 s on 4 vCPUs (AMD EPYC).", "Our DFT code, HSE06 single point with band energies (10 atoms, 4×4×4 k-mesh, bands at 3 k-points): 19 s on 16 vCPUs (AMD EPYC).", "Our DFT code, r²SCAN single point with band energies (10 atoms, 196 k-points, bands at 4 k-points): 6 s on 4 vCPUs (AMD EPYC).", "Our DFT code, r²SCAN DFPT Γ-point phonons, permittivity and Born charges with their ground state (10 atoms, 98 k-points, further k-points of its own for the field's response): 12 s on 16 vCPUs (AMD EPYC).", "pydefect, finite-size charge corrections, 34 runs: 2 to 6 s each on 4 vCPUs, summing to 84 s.", "Its runs, timed or not, include those on the perfect crystal, and the semilocal search for the defect's structures."]}}